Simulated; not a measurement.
{"material": "amorphous SiO₂/largely crystalline HfO₂ with an oxide layer of 50% Ge and 50% Sr, at 3.6×10¹⁴ cations/cm²", "family": "thinner and thicker dipole layers between amorphous silica and largely crystalline hafnia", "design": {"dopant": "Sr", "codopant": "Ge", "share": 50, "cations": 4}, "added_cations_1e14_per_cm2": {"Ge": 1.81, "Sr": 1.81}, "method": "Learned potentials made this structure. NEP89 quenched the two films, and PET-MAD relaxed them, and then, with every mass set to 25 u, melted the middle of the stack at 5000 K, held it at 3200 K for 4.5 ps, cooled it to 1400 K in 9 ps and then to 100 K, and relaxed it. r²SCAN at 500 eV (PAW, Γ point, dipole correction) then relaxed it for up to 12 steps, towards 0.12 eV/Å. Atoms tagged 0 stayed where the potentials put them, and those tagged 2 moved as one body. The undoped stacks' and crystalline oxides' values were calculated beforehand in the DFT code, with the same PAW files. A threshold shift is the vacuum step of a blank, which is the same stack with a layer of HfO₂, less this stack's. The blank's layer has as many cations as this one. What HSE06 adds to the blank is taken from a blank with eight. No cell was tested for whether bonds still join the silica to the hafnia.", "check_against_measurements": "At this dose the method failed its check. With La, Al and Y, mean shifts from the blank were 0.165 V off, where predicting no shift gives 0.166, though the three came out in the measured order. From the stack with no layer, which wasn't the check's zero, they were 0.05 V off. The measured values were interpolated or scaled from other doses, and the other elements and quantities are unchecked at this one. No measured shift was compared for Ge. Measured with Sr alone, in other stacks: the most negative of five caps of unknown dose (Kirsch et al., Applied Physics Letters, 2008), whose shifts were 0.25 to 0.6 V in size (Sivasubramani et al., VLSI Symposium 2007).", "limits": "There is no silicon channel, gate metal or fixed charge, and the layer was put at the interface by hand. The potentials have no explicit long-range electrostatics. PET-MAD's energies favour large dipoles more than r²SCAN's do, so it probably exaggerates differences between layers. The slab's free faces can set its gap. The melt's height is fixed by an assumed volume for each oxide, which the added thickness mostly repeats.", "note": "This is one small glass. Its step scatters from glass to glass by 0.6 to 1.2 V, depending on the layer, so only the mean of many is a prediction. A state's shares are as the DFT code divides it among the atoms, and another division would give other shares.", "zero_of_the_shifts": "The blank only adds HfO₂ to HfO₂, which should shift nothing, yet its vacuum step lies 0.21 ± 0.05 V from that of the stack with no layer, for an unknown cause. So the zero of these shifts is unsure by about that much, and those from the blank were mostly more negative than the measured ones.", "threshold_shift_of_all_cells_V": {"mean": -0.44, "standard_error": 0.072, "cells": 128, "mean_from_the_stack_with_no_layer": -0.226}, "r2SCAN": {"vacuum_step_hafnia_less_silica_eV": 0.642, "slab_gap_eV": 2.908, "highest_filled_state_shares": {"O": 0.96, "Si": 0.0, "Hf": 0.02, "Ge": 0.01, "Sr": 0.01}, "lowest_empty_state_shares": {"O": 0.7, "Si": 0.27, "Hf": 0.0, "Ge": 0.0, "Sr": 0.04}, "threshold_shift_V": -2.013, "largest_force_left_eV_per_angstrom": 0.091, "dopants": {"Ge": {"effective_coordination_number": 3.92, "oxygen_bond_angstrom": 1.76, "share_of_its_oxygens_on_Si": 0.25, "share_of_its_oxygens_on_Hf": 0.62}, "Sr": {"effective_coordination_number": 4.02, "oxygen_bond_angstrom": 2.429, "share_of_its_oxygens_on_Si": 0.44, "share_of_its_oxygens_on_Hf": 0.44}}, "Si_O_Si_bridges": 46, "oxygens_on_one_Si": 4, "O_O_bonds": 0}, "structure_from_the_learned_potentials": {"cell_angstrom": [10.5, 10.5, 28.0], "elements": "O O O O O O O O O Si O O Si Si O Si Si Si O O O O O O O Si O O O O O Si O O O O O O O O O O Si Si Si O Si O O O Si O O O Si Si O O Si Si Si O Si O Si Si O O Si O Si Si O Hf O O O O O O O Hf Hf O O O Hf Hf O Hf O O O Hf Hf O Hf O O O Hf O O O O O O Hf O O O O Hf O O Hf O Hf Hf O O O O Hf O Hf O O O O O Hf O Hf Hf O Hf Hf O Hf O Hf O O O O O Ge O Sr O O Ge Sr", "tags": "1001000100101011101011011101100011011110001100100000001011101111101100002221211212211121211222111111121212112122211111221221121112222212212221221111111111", "positions_angstrom": [[1.903, 1.445, 10.752], [7.977, 2.748, 6.933], [0.426, 9.484, 7.515], [2.951, 9.891, 12.102], [2.584, 2.646, 5.805], [4.185, 0.449, 6.266], [9.515, 9.741, 5.328], [1.614, 5.394, 9.982], [2.039, 4.202, 7.832], [7.746, 1.691, 8.128], [0.411, 10.323, 12.212], [6.371, 1.012, 7.671], [2.655, 0.706, 9.456], [0.568, 9.525, 5.889], [5.884, 4.566, 12.795], [5.29, 5.029, 9.728], [1.582, 6.162, 11.501], [9.56, 9.828, 8.303], [6.573, 10.359, 10.313], [1.297, 8.131, 5.391], [8.651, 6.232, 10.101], [4.262, 0.767, 9.68], [8.597, 4.931, 5.691], [9.017, 8.407, 11.888], [7.678, 2.191, 9.674], [3.32, 2.364, 14.226], [0.085, 3.268, 6.303], [7.83, 6.224, 12.524], [5.79, 6.177, 10.737], [8.351, 9.051, 7.547], [9.152, 0.88, 8.133], [5.559, 10.349, 6.924], [4.118, 2.607, 12.833], [10.487, 6.22, 11.866], [2.138, 6.81, 7.567], [2.267, 9.651, 9.574], [9.828, 9.56, 9.841], [6.453, 2.093, 11.94], [2.537, 5.639, 12.597], [9.245, 4.48, 8.275], [2.243, 1.184, 7.958], [7.773, 6.522, 7.642], [9.017, 6.804, 11.609], [2.941, 8.875, 10.849], [9.147, 3.828, 6.767], [1.614, 5.299, 5.508], [5.316, 3.257, 12.045], [8.038, 7.598, 5.306], [1.598, 0.23, 5.556], [6.657, 4.666, 8.902], [1.607, 3.85, 6.313], [4.051, 5.562, 8.825], [10.165, 6.702, 6.671], [6.602, 9.758, 5.784], [7.276, 1.19, 10.929], [1.216, 6.734, 6.232], [2.202, 1.276, 13.643], [0.392, 5.339, 15.041], [5.17, 9.89, 9.676], [2.69, 1.112, 6.388], [6.224, 6.073, 12.302], [1.979, 7.652, 11.026], [9.596, 9.835, 11.424], [4.507, 8.676, 10.504], [1.851, 0.564, 12.262], [8.066, 5.465, 8.823], [4.843, 3.701, 10.54], [8.628, 0.631, 11.595], [8.619, 6.443, 6.27], [5.19, 9.317, 8.156], [2.451, 5.576, 8.58], [8.099, 9.102, 5.935], [5.455, 3.916, 20.877], [3.985, 7.416, 22.264], [2.69, 2.169, 22.639], [3.702, 5.37, 17.71], [5.132, 9.166, 22.69], [6.751, 5.631, 19.071], [6.367, 3.864, 17.138], [7.984, 3.917, 20.687], [6.759, 8.924, 15.135], [6.572, 5.666, 21.168], [1.321, 2.169, 21.164], [3.927, 2.419, 18.36], [9.249, 5.628, 18.732], [0.276, 3.513, 12.582], [1.322, 9.168, 21.162], [0.024, 5.564, 17.066], [10.383, 2.166, 22.691], [2.783, 0.587, 18.539], [5.45, 6.068, 15.324], [2.69, 9.171, 22.637], [2.688, 5.672, 22.638], [3.985, 0.416, 22.267], [8.022, 3.876, 18.5], [6.732, 2.092, 19.012], [2.596, 3.91, 18.585], [2.432, 3.66, 14.607], [9.249, 3.974, 16.89], [1.292, 3.86, 17.139], [5.788, 9.139, 16.984], [2.735, 7.418, 20.68], [1.812, 9.154, 18.945], [5.13, 5.665, 22.69], [1.656, 7.434, 16.895], [7.939, 5.669, 22.644], [9.232, 2.17, 18.651], [5.476, 1.969, 17.14], [0.205, 3.918, 20.878], [9.534, 0.236, 16.955], [0.206, 7.418, 20.877], [10.383, 9.168, 22.69], [9.236, 7.417, 22.27], [1.503, 0.459, 17.042], [1.475, 2.15, 19.063], [5.645, 5.833, 17.31], [9.668, 7.499, 17.001], [0.28, 9.175, 17.412], [3.984, 3.915, 22.268], [7.985, 0.418, 20.685], [9.483, 9.173, 18.936], [7.941, 2.169, 22.645], [7.986, 7.416, 20.686], [0.054, 2.109, 17.044], [1.508, 5.698, 19.042], [6.572, 2.168, 21.17], [4.269, 8.444, 15.523], [4.444, 0.062, 17.631], [6.877, 9.212, 18.953], [2.735, 0.418, 20.681], [5.457, 0.418, 20.878], [9.238, 0.416, 22.268], [0.206, 0.418, 20.874], [1.32, 5.669, 21.164], [2.803, 7.269, 18.49], [5.132, 2.166, 22.694], [6.573, 9.167, 21.167], [8.161, 0.404, 18.525], [5.459, 7.416, 20.877], [9.235, 3.917, 22.271], [7.941, 9.17, 22.643], [8.298, 7.436, 18.592], [2.732, 3.918, 20.683], [10.382, 5.668, 22.692], [4.34, 2.029, 15.428], [10.482, 2.398, 15.119], [5.43, 7.306, 12.96], [5.614, 7.736, 14.648], [4.66, 7.684, 18.074], [2.848, 6.195, 14.894], [6.847, 0.5, 16.936], [6.984, 7.346, 17.122], [0.634, 3.759, 14.243], [0.115, 3.295, 10.422]]}, "structure_after_r2SCAN": {"cell_angstrom": [10.5, 10.5, 28.0], "elements": "O O O O O O O O O Si O O Si Si O Si Si Si O O O O O O O Si O O O O O Si O O O O O O O O O O Si Si Si O Si O O O Si O O O Si Si O O Si Si Si O Si O Si Si O O Si O Si Si O Hf O O O O O O O Hf Hf O O O Hf Hf O Hf O O O Hf Hf O Hf O O O Hf O O O O O O Hf O O O O Hf O O Hf O Hf Hf O O O O Hf O Hf O O O O O Hf O Hf Hf O Hf Hf O Hf O Hf O O O O O Ge O Sr O O Ge Sr", "tags": "1001000100101011101011011101100011011110001100100000001011101111101100002221211212211121211222111111121212112122211111221221121112222212212221221111111111", "positions_angstrom": [[1.78, 1.399, 10.709], [7.977, 2.748, 6.933], [0.426, 9.484, 7.515], [2.917, 9.938, 12.076], [2.584, 2.646, 5.805], [4.185, 0.449, 6.266], [9.515, 9.741, 5.328], [1.588, 5.456, 9.961], [2.039, 4.202, 7.832], [7.746, 1.691, 8.128], [0.334, 10.191, 12.16], [6.371, 1.012, 7.671], [2.591, 0.658, 9.453], [0.568, 9.525, 5.889], [5.933, 4.399, 12.779], [5.274, 4.984, 9.75], [1.541, 6.134, 11.516], [9.56, 9.828, 8.303], [6.54, 10.282, 10.275], [1.297, 8.131, 5.391], [8.624, 6.208, 10.115], [4.197, 0.71, 9.695], [8.597, 4.931, 5.691], [8.93, 8.339, 11.896], [7.62, 2.137, 9.695], [2.962, 2.353, 14.253], [0.085, 3.268, 6.303], [7.779, 6.152, 12.554], [5.775, 6.106, 10.782], [8.351, 9.051, 7.547], [9.152, 0.88, 8.133], [5.559, 10.349, 6.924], [3.904, 2.718, 12.951], [10.433, 6.151, 11.863], [2.138, 6.81, 7.567], [2.216, 9.592, 9.58], [9.747, 9.511, 9.839], [6.197, 1.916, 11.912], [2.39, 5.426, 12.589], [9.245, 4.48, 8.275], [2.243, 1.184, 7.958], [7.773, 6.522, 7.642], [8.95, 6.738, 11.641], [2.904, 8.858, 10.883], [9.147, 3.828, 6.767], [1.614, 5.299, 5.508], [5.157, 3.17, 12.088], [8.038, 7.598, 5.306], [1.598, 0.23, 5.556], [6.657, 4.666, 8.902], [1.607, 3.85, 6.313], [4.051, 5.562, 8.825], [10.165, 6.702, 6.671], [6.602, 9.758, 5.784], [7.172, 1.127, 10.938], [1.216, 6.734, 6.232], [1.935, 1.264, 13.563], [-0.297, 4.94, 15.199], [5.118, 9.843, 9.683], [2.69, 1.112, 6.388], [6.176, 5.94, 12.357], [1.966, 7.649, 11.2], [9.481, 9.77, 11.42], [4.454, 8.623, 10.504], [1.718, 0.51, 12.205], [8.066, 5.465, 8.823], [4.763, 3.667, 10.556], [8.51, 0.553, 11.629], [8.619, 6.443, 6.27], [5.19, 9.317, 8.156], [2.451, 5.576, 8.58], [8.099, 9.102, 5.935], [4.574, 3.447, 20.987], [3.105, 6.948, 22.374], [1.809, 1.701, 22.749], [2.907, 4.927, 17.917], [4.251, 8.697, 22.8], [5.884, 5.175, 19.182], [5.6, 3.436, 17.252], [7.104, 3.449, 20.797], [6.08, 8.488, 15.36], [5.691, 5.197, 21.278], [0.44, 1.7, 21.274], [3.093, 1.954, 18.454], [8.404, 5.151, 18.859], [-0.201, 3.27, 12.741], [0.442, 8.699, 21.272], [-0.763, 5.089, 17.231], [9.503, 1.697, 22.801], [1.966, 0.12, 18.641], [4.624, 5.655, 15.393], [1.81, 8.702, 22.747], [1.808, 5.204, 22.748], [3.105, -0.053, 22.377], [7.208, 3.424, 18.622], [5.89, 1.645, 19.128], [1.784, 3.446, 18.71], [1.916, 3.508, 14.692], [8.487, 3.487, 17.01], [0.531, 3.4, 17.234], [4.992, 8.716, 17.104], [1.855, 6.949, 20.79], [0.962, 8.695, 19.065], [4.25, 5.197, 22.8], [0.877, 7.04, 17.005], [7.059, 5.2, 22.753], [8.406, 1.716, 18.778], [4.706, 1.539, 17.299], [-0.676, 3.45, 20.988], [8.739, -0.196, 17.076], [-0.674, 6.95, 20.987], [9.503, 8.699, 22.8], [8.356, 6.949, 22.38], [0.713, -0.021, 17.146], [0.625, 1.677, 19.141], [4.824, 5.361, 17.4], [8.87, 7.011, 17.15], [-0.544, 8.716, 17.534], [3.104, 3.447, 22.378], [7.105, -0.051, 20.795], [8.635, 8.717, 19.044], [7.061, 1.701, 22.754], [7.106, 6.948, 20.795], [-0.72, 1.655, 17.184], [0.631, 5.235, 19.116], [5.692, 1.699, 21.28], [3.542, 8.072, 15.424], [3.616, -0.358, 17.664], [6.026, 8.752, 19.043], [1.854, -0.05, 20.791], [4.577, -0.051, 20.987], [8.357, -0.052, 22.378], [-0.674, -0.051, 20.983], [0.44, 5.201, 21.274], [1.974, 6.811, 18.616], [4.251, 1.698, 22.804], [5.693, 8.699, 21.277], [7.354, -0.049, 18.651], [4.579, 6.948, 20.986], [8.355, 3.448, 22.381], [7.06, 8.702, 22.752], [7.459, 6.965, 18.716], [1.852, 3.449, 20.793], [9.502, 5.199, 22.802], [3.838, 1.834, 15.481], [9.963, 1.96, 15.228], [5.271, 7.045, 13.056], [4.972, 7.308, 14.762], [3.788, 7.268, 18.079], [2.066, 6.021, 14.978], [6.058, 0.067, 17.068], [6.156, 6.857, 17.246], [0.077, 3.377, 14.438], [0.058, 3.376, 10.619]]}, "run_times": ["melt and quench of 2 cells with the learned potential PET-MAD, 64 runs (154 atoms): 1,842 to 5,367 s each on 4 vCPUs (AMD EPYC, Intel Xeon).", "r²SCAN relaxation, 128 runs (154 atoms): 109 to 813 s each on 16 vCPUs (AMD EPYC, Intel Xeon).", "HSE06 single point, 4 runs (154 atoms): 447 to 645 s each on 16 vCPUs (AMD EPYC)."]}